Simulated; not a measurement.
{"formula": "NiSiF6·6H2O", "space_group": "R-3", "property": "relaxed structure and formation energy", "method": {"name": "r²SCAN+U+rVV10 (U = 2.4 eV on Ni)", "program": "dft", "known_error": "On molecular and organic crystals with hydrogen in our tests, none with a Hubbard U, it put 14 formation energies 0.1 eV per atom below their measured enthalpies, and made volumes 5% too small, on average. Its competing phases and elements may have used any of our builds. Put on one zero, their energies agreed within 0.13 meV per atom in nine of ten, but about one magnetic run in fifty ended in another state."}, "notes": ["A learned potential took the relaxation's first steps, and DFT finished it. No distortion of lower symmetry was looked for, except any that an order of spins or orbitals brings, so the crystal may be unstable against one.", "The hull is built from a list of measured and predicted phases of these elements, in the same method. Most of those were relaxed by a learned potential and then loosely by DFT, which in a few left the potential's cell as it was.", "The energies of the metals with a U, and of O₂, F₂ and Cl₂, each have a shift that is fitted to measured formation enthalpies.", "In our tests on fluorides of Cr and Co, the method favoured the metal's higher valence by about 0.2 eV per metal atom, which bears on the energy above the hull.", "The formation energy leaves out zero-point energy, which matters with so much hydrogen.", "A label such as H1 counts that element's sites, in the structure's order.", "In our tests on oxides of divalent Mn or Ni, the gap in r²SCAN with a U was mostly too narrow, by up to 1.8 eV.", "r²SCAN+U+rVV10 can choose the wrong magnetic order, or give one to a crystal that really has none."], "caution": "Some of these results are doubtful; see the notes after them.", "values": {"formation_energy_eV_per_atom": -1.717, "energy_above_hull_meV_per_atom": 0, "band_gap_eV": 5.37, "gap_is_direct": false, "least_direct_gap_eV": 5.66, "density_g_per_cm3": 2.32, "volume_Å3_per_atom": 8.51, "magnetic_order": "ferromagnetic", "kind_of_order_is_decided_in_this_method": false, "net_moment_μB_per_formula_unit": 2.0, "dimensions_of_bonding": 0, "is_polar": false, "nearest_neighbours_Å": {"H–O": 0.97, "Si–F": 1.69, "Ni–O": 2.05}, "neighbours": {"Ni": "6 O at 2.05 Å [NiO₆ octahedron]", "H1": "1 O at 0.97 Å, facing 1 F at 1.84 Å (O–H···F 166°)", "H2": "1 O at 0.97 Å, facing 1 F at 1.80 Å (O–H···F 161°)", "Si": "6 F at 1.69 Å [SiF₆ octahedron]", "O": "2 H at 0.97 Å (109° apart) and 1 Ni at 2.05 Å", "F": "1 Si at 1.69 Å"}, "lowest_mixture_of_other_formulas": [{"formula": "(H3O)2SiF6·4H2O", "space_group": "P2_1/c", "share_of_atoms": 0.831, "formation_energy_eV_per_atom": -1.656, "structure_is_from": "the Materials Project"}, {"formula": "Ni3(OH)2F4", "space_group": "P2_1/c", "share_of_atoms": 0.085, "formation_energy_eV_per_atom": -1.812, "structure_is_by_analogy": true}, {"formula": "Ni(OH)F", "space_group": "Pmn2_1", "share_of_atoms": 0.061, "formation_energy_eV_per_atom": -1.631, "structure_is_from": "our own calculations"}, {"formula": "SiO2", "space_group": "P3_221", "share_of_atoms": 0.023, "formation_energy_eV_per_atom": -3.09, "structure_is_from": "the Materials Project"}], "energy_above_that_mixture_meV_per_atom": -17}, "measured": ["Measured: density 2.134 g/cm³ (298 K)."], "structure": {"cell": {"a": 9.08, "c": 9.293}, "sites": [["Ni", "3a", 0, 0, 0], ["H", "18f", 0.0339, 0.1926, 0.7771], ["H", "18f", 0.0373, 0.5579, 0.7891], ["Si", "3b", 0, 0, 0.5], ["O", "18f", 0.0028, 0.8148, 0.1237], ["F", "18f", 0.1211, 0.1714, 0.6051]], "relaxed_in": "r²SCAN+U+rVV10 (U = 2.4 eV on Ni)", "before_relaxation": {"source": "a calculated one from the Alexandria database", "space_group": "R-3", "cell": {"a": 9.502, "c": 9.682}, "sites": [["Ni", "3a", 0, 0, 0], ["H", "18f", 0.022, 0.1821, 0.7802], ["H", "18f", 0.0408, 0.5743, 0.776], ["Si", "3b", 0, 0, 0.5], ["O", "18f", 0.0018, 0.821, 0.1207], ["F", "18f", 0.0673, 0.1694, 0.6027]]}}, "notes_on_the_results": {"notes": ["The lowest orders that were compared lie within 1 meV per magnetic atom of each other, so in this method the crystal would order only below about 10 K, if at all, unless other pairs of spins couple more strongly.", "The crystal's relaxation moved far from the starting structure.", "The strongest bonds, judged by their lengths, form separate NiO₆H₁₂ and SiF₆ groups, and the shortest contact between those is H–F at 1.80 Å. Between atoms other than H it is O–F at 2.74 Å.", "The formation energy is relative to Ni's fitted energy, H₂ molecules, diamond Si, O₂'s fitted energy and F₂'s fitted energy.", "The magnetic order is undecided, since the lowest states are too close to rank with confidence.", "Occupations of the d shells' natural orbitals, out of 1 for each spin, with U = 2.4 eV on Ni: Ni, majority 1.00 × 5 and minority 1.00 × 3, 0.12 × 2.", "The band gap runs from the top of the valence bands at the zone-boundary point k = (0, 1, 0.5) in the majority spin to the bottom of the conduction bands at the zone-boundary point k = (0.5, 0, 0.5) in the other. The least direct gap within one spin lies at the zone-boundary point k = (0.5, 0.5, 0). Here k is in the reciprocal axes of the conventional cell."]}, "run_times": {"relaxation_and_ground_state": ["The learned potential PET-OMat, first guess at the structure, which DFT may not use (26 atoms): 11 s on 4 vCPUs (AMD EPYC).", "r²SCAN+U+rVV10 single point, 6 runs (spin-polarised): from 7 s (26 atoms, 54 k-points, light settings) to 23 s (52 atoms, 32 k-points, light settings) on 16 vCPUs (Intel Xeon), summing to 73 s.", "r²SCAN+U+rVV10 relaxation, 3 runs (spin-polarised): from 19 s (26 atoms, 160 k-points, 2 steps) to 50 s (52 atoms, 80 k-points, 2 steps) on 16 vCPUs (Intel Xeon), summing to 96 s.", "r²SCAN+U+rVV10 single point (26 atoms, 54 k-points, light settings): 32 s on 4 vCPUs (Intel Xeon).", "r²SCAN+U+rVV10 single point with band energies, 2 runs (26 atoms, 160 k-points, spin-polarised): 16 s (bands at 49 k-points) and 19 s (bands at 62 k-points) on 16 vCPUs (Intel Xeon).", "Together these used 57 vCPU-minutes."]}}